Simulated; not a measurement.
{"formula": "CaFeO3", "space_group": "Pnma", "property": "orbital make-up of the electronic states", "method": {"name": "r²SCAN+U (U = 2.5 eV on Fe), with Löwdin's projections of the states", "program": "our DFT code", "known_error": "In our tests on eleven compounds of Cr to Ni, VASP's U, which acts on other orbitals than our DFT code's, gave the d states 1 to 9 points more of the valence edge, in one made the lowest empty state another band's, and moved the d states' centre up by up to 0.4 eV and the anion's p down by up to 0.6 in the five where those were compared, while another choice of orbitals often changes a share by 10 to 60% of itself."}, "notes": ["Our DFT code projects the states on free atoms' orbitals, made orthogonal by Löwdin's method, and our own script averages over energy, so counts and shares are approximate.", "A shell's centre is the mean energy of the middle 80% of its filled states, over all its element's atoms, and its marks are the means around their 10% and 90% points. Its count includes its share of the bonds, so a formally empty shell has one too.", "What a shell has below the lowest energy that is counted, as in the 2s bands of N, O and F, is left out, so its count can be short.", "Energies are from the Fermi level, and states are counted down to −12 eV. A shell may have gaps between its marks, so its centre is a mean and needn't be a level. Weight in a distant band can pull a mark far out, and the centre too.", "The U lowers the filled states of the shell that it acts on and raises the empty ones, so these figures depend on its size.", "Densities of states are of both spins, and are converged to about 5%, except beside narrow peaks and in dips. Those at the Fermi level are averaged over about 0.1 eV, so beside a steep edge they take in its tail.", "The rest of the states lies in shells that aren't named, such as most elements' outer s, or in no orbital, as between the atoms. Most metals' empty p shells aren't projected on, so their neighbours' counts and shares take in part of that weight.", "The empty d shell of Ca is projected on for the shares, and not for the counts.", "The d shell of Ca is wide enough to take in part of the neighbours' states, so its weight at the Fermi level can be too high.", "The remaining notes are on the crystal's structure and ground state.", "The measured crystal that matches it was made under high pressure, and may be only metastable at normal pressure.", "r²SCAN+U can choose the wrong magnetic order, or give one to a crystal that really has none."], "caution": "The crystal's structure or ground state is in some doubt; see the notes after the results.", "structure": {"cell": {"a": 5.363, "b": 7.522, "c": 5.313}, "sites": [["Ca", "4c", 0.0399, 0.25, 0.4922], ["Fe", "4a", 0, 0, 0], ["O", "4c", 0.4864, 0.25, 0.5696], ["O", "8d", 0.2129, 0.5365, 0.7128]], "relaxed_in": "r²SCAN+U (U = 2.5 eV on Fe)", "starting_structure": "a measured one from the Crystallography Open Database"}, "values": {"filled_shells": {"Fe 3d": {"electrons_per_atom": 5.6, "centre_eV": -6.18, "lower_mark_eV": -7.6, "upper_mark_eV": -2.5}, "O 2p": {"electrons_per_atom": 5.1, "centre_eV": -2.86, "lower_mark_eV": -5.8, "upper_mark_eV": -1.1}}, "states_at_the_fermi_level_per_eV_per_atom": 0.12, "mean_states_per_eV_per_atom_in_ranges_from_the_fermi_level": {"−1.5 to 0 eV": 0.52, "−0.3 to 0 eV": 0.1, "0 to 0.3 eV": 0.13, "0 to 1.5 eV": 0.17}, "shares_at_the_fermi_level_percent": {"O 2p": 73, "Fe 3d": 21, "Ca 3d": 1, "the rest": 5}, "states_at_the_fermi_level_per_eV_per_atom_of_its_element": {"Ca 3d": 0.005, "Fe 3d": 0.12, "O 2p": 0.14}}, "ground_state": {"method": "r²SCAN+U", "program": "our DFT code", "energy_above_hull_meV_per_atom": 0, "magnetic_order": "ferromagnetic"}, "notes_on_the_results": {"notes": ["Within 1.5 eV of the Fermi level the density of states, per eV and atom and averaged over about 0.1 eV, is highest (1.22) at −1.45 eV. Within 1.5 eV of the Fermi level it is lowest (0.096) at −0.05 eV.", "The remaining notes are on the crystal's structure and ground state.", "The electrons with a U may settle in several states, and this is the lowest that a search found in this cell.", "The crystal comes out as a metal with its U, which suits insulators: a U favours moments, and an order of charges or orbitals that would open a gap can be missed."]}, "run_times": {"this_property": ["Our DFT code, r²SCAN+U single point with density of states, 2 runs (20 atoms, 245 k-points, 1,404-point k-mesh for the density of states, spin-polarised): 78 to 93 s each on 16 vCPUs (AMD EPYC).", "Of these, the runs added for the analysis of the shells (methods run: r²SCAN+U) used 21 vCPU-minutes.", "Of these, the runs added for the analysis of the Fermi level (methods run: r²SCAN+U) used 25 vCPU-minutes.", "A calculation may also rest on runs that weren't added for it."]}}